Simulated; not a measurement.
{"formula": "Li2Ag4P6O18·2H2O", "space_group": "P-1", "property": "spin–orbit splittings at the band edges", "method": {"name": "r²SCAN with spin–orbit coupling", "program": "dft", "known_error": "In our tests on 11 semiconductors with no atom heavier than tellurium, r²SCAN's split-off energies were typically 5% under the measured ones (in Carrier and Wei, arXiv:cond-mat/0403409), while its gaps are usually too narrow, and its spin splittings have had only one test against measurement (Sakano et al., arXiv:1205.3005)."}, "notes": ["The bands, and so the gap, were made self-consistent with spin–orbit coupling, with no atom moved.", "The crystal has an inversion, which with time reversal keeps every level twofold, so no band's spins are split.", "Coordinates of k are in the reciprocal axes of the conventional cell.", "The remaining notes are on the crystal's structure and ground state.", "r²SCAN puts Cu's and Ag's filled d levels too high, so such a compound's gap is typically 0.8 to 1.5 eV too narrow, and can close."], "values": {"r²SCAN_gap_without_the_coupling_eV": 2.92, "r²SCAN_gap_with_the_coupling_eV": 2.88, "valence_top_at": "zone-boundary point k = (0.5, 0.5, 0)", "conduction_bottom_at": "Γ", "valence_spin_splitting_meV": 0, "valence_spin_splitting_coefficient_α_eV_Å": 0, "conduction_spin_splitting_meV": 0, "conduction_spin_splitting_coefficient_α_eV_Å": 0}, "structure": {"cell": {"a": 7.589, "b": 7.609, "c": 8.392, "alpha": 72.93, "beta": 74.2, "gamma": 71.98}, "sites": [["Li", "2i", 0.0926, 0.2932, 0.3337], ["Ag", "2i", 0.3469, 0.5641, 0.402], ["Ag", "2i", 0.4196, 0.302, 0.9847], ["H", "2i", 0.2255, 0.0156, 0.1747], ["H", "2i", 0.3781, -0.0034, 0.2672], ["P", "2i", 0.1001, 0.7135, 0.0936], ["P", "2i", 0.2633, 0.1735, 0.6723], ["P", "2i", 0.2604, 0.7586, 0.7317], ["O", "2i", 0.0969, 0.7901, 0.894], ["O", "2i", 0.1122, 0.1716, 0.8473], ["O", "2i", 0.1201, 0.5054, 0.1455], ["O", "2i", 0.1755, 0.2985, 0.5268], ["O", "2i", 0.17, 0.7295, 0.6075], ["O", "2i", 0.2366, 0.7904, 0.1363], ["O", "2i", 0.2746, 0.0931, 0.2183], ["O", "2i", 0.3171, 0.9563, 0.6601], ["O", "2i", 0.4356, 0.207, 0.6997], ["O", "2i", 0.4305, 0.6128, 0.7867]], "relaxed_in": "r²SCAN", "starting_structure": "a measured one from the Crystallography Open Database"}, "ground_state": {"method": "r²SCAN", "program": "dft", "energy_above_hull_meV_per_atom": 15, "magnetic_order": "none"}, "notes_on_the_results": {"notes": ["Without the coupling, neither edge is a threefold level that lies clear of the other bands, so no split-off energy is given."]}, "run_times": {"this_property": ["r²SCAN+SOC single point with band energies (36 atoms, 3×3×3 k-mesh, with a search for the band edges over many further k-points): 25 s on 16 vCPUs (AMD EPYC)."]}}